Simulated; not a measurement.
{"step": "CH2CH* → CH2C* + H*", "face": "NiSi(010)", "about": "Part of a network of reactions for the thermal atomic layer deposition of NiSi on itself. The slab was cut from the crystal at rev-vdW-DF2's lattice (a = 5.156, b = 3.364, c = 5.600 Å), and is 6.7 Å thick, with its lowest 40% of atoms held and Ni and Si outermost. In rev-vdW-DF2 its surface energy is 16% above that of the lowest face that was tried, (111), at chemical potentials midway between those of the film's equilibria with its two neighbouring solids. In rev-vdW-DF2's tests of this slab with Cl, CO and an adatom, a finer k-mesh than the energies' moved an energy of adsorption by up to 0.01 eV (0.9%), a wider cell (where the site was the same) by 0.05 eV (3.9%), and more held layers by 0.03 eV (2.3%), where the percentages are of those energies' mean size. Large adsorbates in the wide cell also shift the top atoms sideways, by up to 0.5 Å, which those tests don't cover. ", "method": "Plane-wave PAW DFT in our DFT code. rev-vdW-DF2 made the structures and vibrations, from starts that learned potentials proposed, and r²SCAN+rVV10, optB88-vdW and RPBE are single points on those structures. optB88-vdW is close kin to rev-vdW-DF2, so their agreement shows little, and RPBE has no dispersion, so it binds large fragments too weakly. A star marks what is adsorbed. Each fragment is alone in its cell on a clean face, where a film that grows is crowded and rough. Energies are electronic, with no zero-point energy unless they say so. The slab is Ni40Si40, with its lowest 32 atoms held, in a cell of 1.16 nm² by 22.5 Å, with a dipole correction. Its k-mesh is 2×2 shifted for structures and 3×3 shifted for energies, which are extrapolated from a Gaussian smearing of 0.2 eV. Each energy had a search for lower electronic states. rev-vdW-DF2's also tested for a magnet, and the other methods have spin only where it found one. Wavenumbers are with the slab held still, so by the reduced mass the stretch of a bond to one of its atoms is too low, by up to about half where that atom is much the lighter. Reactants and products are each at their lowest found, and apart, from runs that aren't among those timed here. Atoms count as bonded within 1.22 times the sum of their covalent radii plus 0.1 Å, and hollows of different stacking aren't told apart.", "search": "The learned potential PET-MAD began 18 scans and 40 guesses with the bonds half made, and refined the lowest, which it also tried at 24 other places. Another learned potential climbed from 32 copies of the lowest tops. DFT tried 3 of the lowest paths, and a lower one may exist. Moves between sites and conformers are taken to be faster than the step. One calculator jumped between all these structures, which is the likely cause of any warning on its trajectory's energy.", "known_errors": ["Against 15 barriers of small molecules on Ru, Rh, Ir and NiAl, derived from measurements (three are those of functionals that match molecular beams, one of them RPBE), the mean absolute error was 0.41 eV (46% of the mean size) in rev-vdW-DF2, 0.50 (55%) in r²SCAN+rVV10, 0.35 (39%) in optB88-vdW and 0.16 (18%) in RPBE. On average rev-vdW-DF2 put the 7 from the gas 0.56 eV (77%) too low, the 5 splittings on the surface 0.29 eV (31%) too low and the 3 recombinations 0.28 eV (22%) too high. In rev-vdW-DF2, 29 differences between them of over 0.2 eV (0.87 on average) were 58% off, and 86% had the right sign. So rev-vdW-DF2 missed our pass mark (0.2 eV and 25%, with differences under 50% off and 85% right in sign). RPBE met it. Trends between faces are barely tested. No measured case had a halogen, a precursor or a large ligand, or was on Mo or a silicide.", "A random 162 steps were searched again on PET-MAD alone, about three times as hard and from another seed. In rev-vdW-DF2 its top was over 0.1 eV lower (about 14% of a typical barrier) in 24, and that much higher in 11. Only 10 of the lower ones were converged saddles that lead to the products, and those were at most 0.5 eV lower.", "As a test of the program alone, VASP made r²SCAN+rVV10 single points on the same structures for 1099 steps of smaller fragments without spin. Its barriers differed from our DFT code's by a mean 0.004 eV (0.6% of their mean size), and by at most 0.03."], "outcome": "The top is a saddle that was converged on DFT's forces, with a negative curvature along its mode. DFT relaxations from its two sides gave the structures before and after it. Those could stop at 0.05 eV/Å, so either may be a shelf and no true minimum.", "top_above_the_reactants_eV": {"rev-vdW-DF2": 0.98, "r²SCAN+rVV10": 1.04, "optB88-vdW": 1.05, "RPBE": 1.02, "range": "0.07 eV, 7% of their mean size (0.07 eV without RPBE)"}, "reaction_energy_eV": {"rev-vdW-DF2": -0.07, "r²SCAN+rVV10": -0.11, "optB88-vdW": -0.11, "RPBE": -0.06, "range": "0.05 eV, of values near zero (0.04 eV without RPBE)", "signs": "agree"}, "rates": {"about": "By transition-state theory, at kT/h over the highest in free energy of the top and the two sides, with no tunnelling, diffusion or count of equivalent paths. Where two fragments meet, a constant is per site, and is to be multiplied by both coverages. The adsorbate's atoms vibrate harmonically on a rigid slab, with imaginary modes and those under 50 cm⁻¹ raised to that, which understates the entropy of what is loosely bound.", "°C": [200, 300, 400], "forward": {"rev-vdW-DF2_zero_point_change_to_the_top_eV": -0.14, "rev-vdW-DF2_prefactor_over_the_top_at_300_°C_per_s": "7.3e+12", "log10_rate_constant_per_s": {"rev-vdW-DF2": [3.9, 5.5, 6.7], "r²SCAN+rVV10": [3.2, 5.0, 6.2], "optB88-vdW": [3.2, 4.9, 6.1], "RPBE": [3.5, 5.2, 6.4], "range": [0.7, 0.6, 0.6], "range_without_RPBE": [0.7, 0.6, 0.6]}}, "backward": {"rev-vdW-DF2_zero_point_change_to_the_top_eV": -0.07, "rev-vdW-DF2_prefactor_over_the_top_at_300_°C_per_s": "6.5e+12", "log10_rate_constant_per_s": {"rev-vdW-DF2": [2.3, 4.2, 5.5], "r²SCAN+rVV10": [1.2, 3.2, 4.7], "optB88-vdW": [1.2, 3.3, 4.7], "RPBE": [2.1, 4.0, 5.3], "range": [1.1, 1.0, 0.8], "range_without_RPBE": [1.1, 1.0, 0.8]}}}, "in_rev-vdW-DF2": {"apart": {"CH2CH*": "C to 1 Ni and 2 Si; C to 1 Si", "CH2C*": "C to 1 Ni and 2 Si; C to 1 Ni", "H*": "H to 1 Si"}, "along_the_path": {"before": {"eV_against_the_top_on_the_structures_mesh": -0.99, "parting_C1–H2_Å": 1.11, "bonded": "C to 1 Ni and 2 Si; C to 1 Si"}, "top": {"eV_against_the_top_on_the_structures_mesh": 0.0, "parting_C1–H2_Å": 1.76, "bonded": "C to 1 Ni and 2 Si; H to 1 Ni; C to 1 Si"}, "after": {"eV_against_the_top_on_the_structures_mesh": -0.11, "parting_C1–H2_Å": 2.29, "bonded": "C to 1 Ni and 2 Si; H to 2 Ni; C to 1 Si"}}, "at_the_top": {"bonds_to_the_slab_Å": {"C1–Si(s)": [1.88, 2.14], "C1–Ni(s)": [2.0], "H2–Ni(s)": [1.59], "C3–Si(s)": [1.94]}, "own_bonds_Å": {"C1–C3": 1.48, "C3–H4": 1.1, "C3–H5": 1.1}, "bader_charge_e": -1.57, "bader_charges_e": {"C1": -1.06, "H2": -0.06, "C3": -0.54, "H4": 0.03, "H5": 0.06}, "work_function_eV": {"clean": 5.01, "with_it": 4.76}, "d_band_centre_of_the_bonded_atoms_when_clean_eV": -1.77, "largest_move_of_a_slab_atom_Å": 0.19, "wavenumbers_cm-1": "885i 212 308 363 477 568 662 724 912 1026 1074 1395 1422 2956 3038", "structure_Å": "C1 0.00 0.00 0.85; H2 1.28 1.20 0.88; C3 -0.21 -1.16 1.75; H4 -1.23 -1.36 2.10; H5 0.55 -1.33 2.52; Si(s) 0.46 -1.95 0.11; Si(s) -1.47 0.85 0.06; Ni(s) 1.81 -0.02 0.01"}}, "run_times": ["a search for a fragment's poses with the learned potential PET-MAD (85 atoms): 173 s on 16 vCPUs (AMD EPYC).", "a search for a step's saddles with the learned potential PET-MAD (85 atoms): 317 s on 16 vCPUs (AMD EPYC).", "rev-vdW-DF2 search for a saddle and its ends in our DFT code, with the learned potential PET-MAD choosing the steps (85 atoms): 634 s on 16 vCPUs (AMD EPYC).", "rev-vdW-DF2 relaxation of a slab in our DFT code (80 atoms): 40 s on 16 vCPUs (Intel Xeon).", "rev-vdW-DF2 single point on a slab in our DFT code, with a search for lower electronic states, 3 runs (80 to 85 atoms): 25 to 527 s each on 16 vCPUs (AMD EPYC, Intel Xeon).", "r²SCAN+rVV10 single point on a slab in our DFT code, with a search for lower electronic states, 2 runs (80 to 85 atoms): 202 to 243 s each on 16 vCPUs (AMD EPYC, Intel Xeon).", "optB88-vdW single point on a slab in our DFT code, with a search for lower electronic states, 2 runs (80 to 85 atoms): 48 to 72 s each on 16 vCPUs (AMD EPYC, Intel Xeon).", "RPBE single point on a slab in our DFT code, with a search for lower electronic states, 2 runs (80 to 85 atoms): 28 to 47 s each on 16 vCPUs (AMD EPYC).", "searches for saddles and their ends with a learned potential, and not DFT (85 atoms): 21 s on one shared H100.", "rev-vdW-DF2 force constants of an adsorbate by finite differences in our DFT code (85 atoms): 1,004 s on 16 vCPUs (AMD EPYC)."]}